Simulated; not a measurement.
{"formula": "Ti4Ni3Pd", "space_group": "R-3m", "property": "orbital make-up of the electronic states", "method": {"name": "r²SCAN, with Löwdin's projections of the states", "program": "our DFT code", "known_error": "In our tests on 61 crystals, our DFT code and VASP agreed within 0.05 eV on a centre and 1 point on a share nine times in ten, but another choice of orbitals often changes a share by 10 to 60% of itself, and typically moves a centre by 0.1 eV, or by 0.3 for an early metal's d and 0.7 for a metal's p."}, "notes": ["Our DFT code projects the states on free atoms' orbitals, made orthogonal by Löwdin's method, and our own script averages over energy, so counts and shares are approximate.", "A shell's centre is the mean energy of the middle 80% of its filled states, over all its element's atoms, and its marks are the means around their 10% and 90% points. Its count includes its share of the bonds, so a formally empty shell has one too.", "Energies are from the Fermi level, and states are counted down to −12 eV, or −17 for Ti 3d. A shell may have gaps between its marks, so its centre is a mean and needn't be a level. Weight in a distant band can pull a mark far out, and the centre too.", "Densities of states are of both spins, and are converged to about 5%, except beside narrow peaks and in dips. Those at the Fermi level are averaged over about 0.1 eV, so beside a steep edge they take in its tail.", "The rest of the states lies in shells that aren't named, such as most elements' outer s, or in no orbital, as between the atoms. Most metals' empty p shells aren't projected on, so their neighbours' counts and shares take in part of that weight.", "The remaining notes are on the crystal's structure and ground state.", "r²SCAN can give a metal moments that are too large, or that the real one lacks, and can choose the wrong order."], "caution": "The crystal's structure or ground state is in some doubt; see the notes after the results.", "structure": {"cell": {"a": 4.301, "c": 20.963}, "sites": [["Ti", "6c", 0, 0, 0.1173], ["Ti", "6c", 0, 0, 0.3675], ["Ni", "3a", 0, 0, 0], ["Ni", "6c", 0, 0, 0.2389], ["Pd", "3b", 0, 0, 0.5]], "relaxed_in": "r²SCAN", "starting_structure": "a calculated one from the Alexandria database"}, "values": {"filled_shells": {"Ti 3d": {"electrons_per_atom": 2.9, "centre_eV": -2.14, "lower_mark_eV": -4.4, "upper_mark_eV": -0.2}, "Ni 3d": {"electrons_per_atom": 8.8, "centre_eV": -2.39, "lower_mark_eV": -3.5, "upper_mark_eV": -1.1}, "Pd 4d": {"electrons_per_atom": 9.2, "centre_eV": -4.27, "lower_mark_eV": -5.1, "upper_mark_eV": -2.3}}, "states_at_the_fermi_level_per_eV_per_atom": 1.07, "mean_states_per_eV_per_atom_in_ranges_from_the_fermi_level": {"−1.5 to 0 eV": 0.8, "−0.3 to 0 eV": 1.04, "0 to 0.3 eV": 1.1, "0 to 1.5 eV": 1.22}, "shares_at_the_fermi_level_percent": {"Ti 3d": 61, "Ni 3d": 23, "Pd 4d": 3, "the rest": 13}, "states_at_the_fermi_level_per_eV_per_atom_of_its_element": {"Ti 3d": 1.3, "Ni 3d": 0.65, "Pd 4d": 0.3}}, "ground_state": {"method": "r²SCAN", "program": "our DFT code", "energy_above_hull_meV_per_atom": 82, "magnetic_order": "ferromagnetic", "kind_of_order_is_decided_in_this_method": false}, "notes_on_the_results": {"notes": ["Within 1.5 eV of the Fermi level the density of states, per eV and atom and averaged over about 0.1 eV, is highest (1.40) at +0.95 eV. Within 1.5 eV of the Fermi level it is lowest (0.50) at −1.30 eV.", "The remaining notes are on the crystal's structure and ground state.", "The magnetic order is undecided, since the lowest states are too close to rank with confidence."]}, "run_times": {"this_property": ["Our DFT code, r²SCAN single point with density of states (8 atoms, 10×10×10 k-mesh, 18×18×18 k-mesh for the density of states, spin-polarised): 80 s on 16 vCPUs (AMD EPYC)."]}}